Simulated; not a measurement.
{"formula": "Ti6CuGa5", "space_group": "Cmmm", "property": "magnetic ground state among collinear orders", "method": {"name": "r²SCAN", "program": "dft", "known_error": "On metals with no moment on V to Ni or in an f shell in our tests, it told rightly whether a magnet has a net moment or is an antiferromagnet in 4 of 7, gave moments to 7 of 18 that have no magnetic order, and made weak magnets' moments several times too large. Its competing phases and elements may have used any of our builds. Put on one zero, their energies agreed within 0.13 meV per atom in nine of ten, but about one magnetic run in fifty ended in another state."}, "notes": ["The moments are spins alone, and a site's is that within a sphere whose radius is about 0.4 of its atom's shortest bond.", "A label such as Ti1 counts that element's sites, in the structure's order.", "The polarisation is averaged over about 0.1 eV."], "caution": "Some of these results are doubtful; see the notes after them.", "values": {"magnetic_order": "ferrimagnetic", "kind_of_order_is_decided_in_this_method": true, "net_moment_μB_per_formula_unit": 1.3, "magnetisation_T": 0.083, "site_moments_μB": {"Ti1": -0.27, "Ti2": 0.4}, "spin_polarisation_at_fermi_level_percent": 0, "list_of_orders": [{"order": "parallel spins (no moment on Ti)", "energy_meV_per_magnetic_atom": 0}, {"order": "no moments", "energy_meV_per_magnetic_atom": 3.3}]}, "structure": {"cell": {"a": 3.952, "b": 11.834, "c": 7.828}, "sites": [["Ti", "4k", 0, 0, 0.2509], ["Ti", "8n", 0, 0.3325, 0.2449], ["Cu", "2b", 0.5, 0, 0], ["Ga", "2c", 0.5, 0, 0.5], ["Ga", "4i", 0, 0.1582, 0], ["Ga", "4j", 0, 0.1673, 0.5]], "relaxed_in": "r²SCAN", "starting_structure": "a calculated one from the Alexandria database"}, "ground_state": {"method": "r²SCAN", "program": "dft", "energy_above_hull_meV_per_atom": 19}, "notes_on_the_results": {"notes": ["By their coarse meshes of k-points, the list's energies can be several meV off.", "Spins are parallel out to 2.78 Å, and opposed in all of the Ti1–Ti2 pairs at 2.80 Å and in none of the Ti2–Ti2 pairs at 3.83 Å. DFT often gives a metal weak moments that the real one lacks, so this one's may not be real.", "This is the lowest state found from two collinear starts. The list's distances and energies, per Ti, are from rougher runs with fewer k-points, on the structure relaxed from parallel spins."]}}